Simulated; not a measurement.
{"formula": "Ca2Pt5Be4", "space_group": "Fmmm", "property": "plasma frequency and Fermi velocity", "method": {"name": "r²SCAN", "program": "The DFT code and BoltzTraP2 26.3.1", "known_error": "In our tests on 28 metals, its plasma frequencies missed the measured ones by 13% in the median and were mostly too high, most of all in the magnets Fe and FeSn, at 1.7 and 2.6 times the measured."}, "notes": ["BoltzTraP2 interpolated the bands from 1414 irreducible k-points. The sums over the Fermi surface are at 300 K, without spin–orbit coupling. The plasma frequency is Drude's, unscreened. All electrons are taken to have one mean free path λ, which isn't calculated. Correlations that make electrons heavier are left out."], "structure": {"cell": {"a": 5.545, "b": 9.56, "c": 12.985}, "sites": [["Ca", "8i", 0, 0, 0.3675], ["Pt", "4a", 0, 0, 0], ["Pt", "8e", 0.25, 0.25, 0], ["Pt", "8f", 0.25, 0.25, 0.25], ["Be", "16m", 0, 0.1595, 0.13]], "relaxed_in": "r²SCAN", "starting_structure": "a calculated one from the Alexandria database"}, "values": {"plasma_frequency_eV": 4.08, "rms_fermi_velocity_1e5_m_per_s": 6.59, "resistivity_times_mean_free_path_1e-16_ohm_m2": 21.8, "lowest_plasma_frequency_eV": 2.13, "highest_plasma_frequency_eV": 5.77, "resistivity_times_mean_free_path_along_best_axis_1e-16_ohm_m2": 12.4, "resistivity_times_mean_free_path_along_worst_axis_1e-16_ohm_m2": 52.6}, "ground_state": {"method": "r²SCAN", "program": "dft", "energy_above_hull_meV_per_atom": 17, "magnetic_order": "none"}, "notes_on_the_results": {"notes": ["The plasma frequency is 5.77 eV along c, 3.50 along a and 2.13 along b, with a root mean square of 4.08. On their own k-mesh, these sums have 0.23 states per eV and atom at the Fermi level.", "The resistivity times λ is 12.4 × 10⁻¹⁶ Ω m² along c, 26.5 along a and 52.6 along b, with a harmonic mean of 21.8."]}, "run_times": {"this_property": ["r²SCAN single point with band energies, 8 runs (11 atoms, 256 k-points): from 8 s (bands at 88 k-points) to 29 s (bands at 320 k-points) on 16 vCPUs (Intel Xeon), summing to 2.7 min.", "BoltzTraP2, band interpolation and Boltzmann transport, 4 runs (11 atoms): from 9 s (5 bands, 88 irreducible k-points) to 14 s (5 bands, 520 irreducible k-points) on 4 vCPUs (AMD EPYC), summing to 46 s.", "Together these used 46 vCPU-minutes."]}}